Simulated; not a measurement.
{"formula": "Na2Cd(SO4)2·2H2O", "space_group": "P2_1/c", "property": "lattice thermal conductivity", "of": {"temperature_K": 300}, "method": {"name": "the phonons' Boltzmann equation with three-phonon, four-phonon and isotope scattering, and wave-like tunnelling between branches, on forces from r²SCAN", "program": "The DFT code, phono3py 4.13 and FourPhonon 1.3, with our own scripts for the force constants", "known_error": "In our tests near 300 K, some in PBEsol, crystals that were too anharmonic for this method or had imaginary modes came out at 0.3 to 4 times the measured value."}, "notes": ["An element's sites are numbered in the order in which the structure lists them.", "Wavevectors q are in the reciprocal axes of the conventional cell.", "The remaining notes are on the crystal's structure and ground state.", "The gap in r²SCAN is typically 20 to 30% too narrow, by our tests."], "caution": "Some of these results are doubtful; see the notes after them.", "structure": {"cell": {"a": 5.863, "b": 12.977, "c": 5.577, "beta": 106.54}, "sites": [["Na", "4e", 0.4155, 0.1163, 0.7312], ["Cd", "2a", 0, 0, 0], ["H", "4e", 0.0951, 0.2118, 0.9887], ["H", "4e", 0.3238, 0.163, 0.1727], ["S", "4e", 0.2392, 0.6178, 0.0826], ["O", "4e", 0.0036, 0.6659, 0.0244], ["O", "4e", 0.1973, 0.1502, 0.0159], ["O", "4e", 0.2477, 0.5408, 0.8855], ["O", "4e", 0.2922, 0.5615, 0.3265], ["O", "4e", 0.4296, 0.6942, 0.0948]], "relaxed_in": "r²SCAN", "starting_structure": "a measured one from the Crystallography Open Database"}, "values": {"conductivity_W_per_m_K": null}, "ground_state": {"method": "r²SCAN", "program": "dft", "energy_above_hull_meV_per_atom": 0, "magnetic_order": "none"}, "notes_on_the_results": {"notes": ["The conductivity isn't settled, since the calculation gives its phonons a mean width of 12.7% of their frequencies, which is too wide for the method, whose limit is 8%. That width may be the method's error, since the crystal has stiff bonds, with phonons up to 3398 cm⁻¹, and where such bonds swing, as in a molecular ion, this method can overstate four-phonon scattering. Without four-phonon scattering, whose calculated rates are unsure once they are so high, the mean width would be 5.9%. The fitted force constants give no imaginary phonon.", "The solution itself came to 0.82 W/(m K), as a mean over directions. That and the figures below may be far off, and count as no values. In our tests, crystals that were too anharmonic mostly came out at 0.4 to 0.9 times their measured conductivities, but CuI at 4 times. The force constants were fitted to the forces in 70 randomly displaced supercells, with Born charges found by perturbation theory with r²SCAN.", "By direction, the solution came to 0.83 W/(m K) along a, 0.73 along b and 0.86 along c, and its principal values are 0.73, 0.78 and 0.97. The lowest lies along b.", "The heat capacity is 2.34 MJ/(m³ K). In displacements as large as classical thermal motion's, the cubic forces are 16% of the harmonic ones. The strongest bonds set that figure, which says little of a loosely held atom. Over all the modes, most of which carry little heat, the phonons' widths are on average 12.7% of their frequencies, and would be 5.9% without four-phonon scattering. Four-phonon collisions make 34% of the scattering of those that carry the heat.", "Half of the heat is carried by phonons below 52 cm⁻¹, and nine tenths below 366, in a spectrum that reaches 3398 and whose widest gap runs from 1686 to 3299. Half is carried by free paths of over 1.5 nm, in modes that hold 1.2% of the heat capacity. Half is carried by phonons that are faster than 1.9 km/s, and half by those that live longer than 0.81 ps. These medians follow whichever modes still carry the heat, so more scattering can raise them.", "By frequency, in steps of 100 cm⁻¹ from zero, the shares of the heat are 72, 12, 5, 2, 1, 1 and 2%, with 5% above 700. By branch, counted from the lowest at each wavevector, the first 6 carry 21, 17, 5, 8, 7 and 4%, and the other 108 together 38%.", "These are the 8 modes with the largest shares of the heat on this mesh of 147 wavevectors, each with its number of equivalent wavevectors, its frequency, speed and lifetime, and their joint share: branch 4 at q = (1/7, 0, 0), ×2, 40 cm⁻¹, 4.3 km/s, 2.2 ps, 3.8%; branch 1 at q = (0, 0, 1/7), ×2, 18 cm⁻¹, 2.1 km/s, 8.5 ps, 3.5%; branch 2 at q = (0, 0, 1/7), ×2, 27 cm⁻¹, 3.0 km/s, 3.4 ps, 2.9%; branch 1 at q = (0, 1/3, 0), ×2, 16 cm⁻¹, 1.9 km/s, 7.4 ps, 2.8%; branch 5 at q = (0, 1/3, 0), ×2, 36 cm⁻¹, 4.0 km/s, 1.4 ps, 2.3%; branch 6 at q = (1/7, 0, −1/7), ×2, 58 cm⁻¹, 4.5 km/s, 1.1 ps, 2.1%; branch 7 at q = (1/7, 1/3, −1/7), ×4, 65 cm⁻¹, 3.6 km/s, 0.99 ps, 2.1%; branch 2 at q = (1/7, 1/3, 0), ×4, 29 cm⁻¹, 2.5 km/s, 2.0 ps, 2.0%. The modes nearest Γ also stand for the longer waves that the mesh misses, so their shares, and those of the lowest frequencies, depend on the mesh. The four-phonon rates are sampled at random, so the lifetime and share of a mode that is scattered mostly that way can be far off.", "It would be 25% higher without four-phonon scattering, the same with one isotope of each element, and the same by relaxation times, which treat every collision as resisting the flow. Tunnelling between modes gives 67% of it, or 0.55 W/(m K), which is left out of the shares of the heat above. Our own correction for the longest sound waves, which phono3py's mesh samples poorly, gives 5% of the conductivity. In grains of 100 nm, whose walls scatter every phonon, it is 0.81 W/(m K), or 99% as much. That includes 0.55 W/(m K) of tunnelling, which was calculated again with the walls' scattering added to the modes' widths. Of the heat in those grains, tunnelling aside, half is carried below 54 cm⁻¹ and nine tenths below 370, and the lowest three branches carry 42%. With tunnelling, the conductivity within such a grain is 0.82 W/(m K) along a, 0.72 along b and 0.84 along c. Tunnelling isn't calculated again for the mean values without four-phonon scattering and with one isotope of each element, but is held at 0.55 W/(m K).", "By the fitted force constants, the lowest optical mode at Γ is 33 cm⁻¹, with 33% of its kinetic energy on Cd, 31% on O (12% on O4 and 11% on O3) and 28% on Na; and the lowest mode of the waves that double the cell, at q = (0, 1/2, 0), is 24 cm⁻¹, with 40% of its kinetic energy on O, 33% on Cd, 16% on S and 11% on Na. Under 40 cm⁻¹ the fit can be off by tens of cm⁻¹, and can hide a weak instability. A mode can be low because its atoms are heavy, so these shares needn't show which atom is held most loosely.", "At 300 K its phonons are strongly damped. Heat then also shifts their frequencies, which is left out, and can change the value by a third or more. The widths and the four-phonon share may be too high, and the conductivity too low, since the crystal has stiff bonds, with phonons up to 3398 cm⁻¹, and where such bonds swing, as in a molecular ion, this method can overstate four-phonon scattering. Hydrogen's zero-point motion is large, and its effect on the force constants is left out. In our test, r²SCAN gave LiH 1.5 times its measured conductivity, and NaH 3 times a pressed pellet's.", "A separate calculation of its harmonic spectrum, by frozen waves, found no imaginary mode at its own wavevectors."]}, "run_times": {"this_property": ["Drawing of randomly displaced supercells: 5 s on 4 vCPUs (AMD EPYC).", "r²SCAN single point, 74 runs: from 6 s (114 atoms, 2 k-points) to 28 s (190 atoms, 6 k-points) on 16 vCPUs, summing to 17 min.", "r²SCAN DFPT permittivity and Born charges with their ground state (38 atoms, 24 k-points, further k-points of its own for the field's response): 31 s on 16 vCPUs (AMD EPYC).", "phono3py and FourPhonon, phonon Boltzmann transport with three-phonon scattering and randomly sampled four-phonon processes, after a fit of force constants to given forces (38 atoms, 147 three-phonon q-points): 17 min on 16 vCPUs (AMD EPYC).", "Together these used 9.1 vCPU-hours."]}}